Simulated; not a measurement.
{"formula": "La5Sn3N", "space_group": "C2/m", "property": "Mössbauer parameters", "of": {"nucleus": "119Sn"}, "method": {"name": "r²SCAN", "program": "dft", "known_error": "In our tests its isomer shifts missed 27 measured ones by 0.12 mm/s on average, and its splittings were typically a quarter off, and too large for tin(II)."}, "notes": ["The parameters are for atoms at rest. Velocities are for the γ ray of 23.87 keV. The splitting has the sign of eQVzz, for the excited level's tabulated quadrupole moment Q of −132 mb (Stone, IAEA, INDC(NDS)-0833, 2021). A site's number counts its element's sites in the structure's order.", "The isomer shift is against CaSnO₃ or SnO₂, from the density at the nucleus by a straight line that is fitted to the measured shifts of 27 sites. How well it ranks similar crystals hasn't been tested.", "Spin–orbit coupling is left out, which can move the gradients at and beside Sn. In our tests it moved some heavy elements' by next to nothing, and Bi's in Bi₂Se₃ by over half."], "structure": {"cell": {"a": 9.441, "b": 16.335, "c": 6.93, "beta": 89.68}, "sites": [["La", "4g", 0, 0.3233, 0], ["La", "4h", 0, 0.3435, 0.5], ["La", "4i", 0.2137, 0, 0.238], ["La", "8j", 0.1076, 0.1073, 0.7438], ["Sn", "4i", 0.4059, 0, 0.7743], ["Sn", "8j", 0.2026, 0.2026, 0.2623], ["N", "2a", 0, 0, 0], ["N", "2c", 0, 0, 0.5]], "relaxed_in": "r²SCAN", "starting_structure": "a guess, made by putting other elements into another crystal's structure, and relaxing or resizing it with learned potentials"}, "values": {"sites": {"Sn1": {"isomer_shift_mm_per_s": 1.93, "quadrupole_splitting_mm_per_s": -0.99, "Vzz_1e21_V_per_m2": 11.8, "asymmetry": 0.18, "Vzz_axis": "towards a neighbouring Sn"}, "Sn2": {"isomer_shift_mm_per_s": 1.93, "quadrupole_splitting_mm_per_s": -0.93, "Vzz_1e21_V_per_m2": 11.1, "asymmetry": 0.31, "Vzz_axis": "at 65° to its shortest bond (to La)"}}, "mean_isomer_shift_mm_per_s": 1.93}, "ground_state": {"method": "r²SCAN", "program": "dft", "energy_above_hull_meV_per_atom": 7, "magnetic_order": "none"}, "notes_on_the_results": {"notes": ["By Löwdin's projections, Sn1's valence shell holds 1.40 s and 3.17 p electrons, of which the p orbital along the axis of Vzz holds 0.99 electrons, and the two across it 1.09 each on average; Sn2's valence shell holds 1.40 s and 3.17 p electrons, of which the p orbital along the axis of Vzz holds 1.01 electrons, and the two across it 1.08 each on average. These counts move charge from anions to cations, so they compare only between sites with like neighbours, and to about 0.03 electron. In our tests an imbalance of under 0.2 electron followed the gradient poorly. In a few test crystals an s electron was worth about +3.6 mm/s of shift, and a p electron −0.4."]}, "run_times": {"this_property": ["r²SCAN single point with electric field gradients, 2 runs (18 atoms): 25 s (360 k-points) and 38 s (162 k-points) on 16 vCPUs.", "r²SCAN single point (18 atoms, 162 k-points): 30 s on 16 vCPUs (AMD EPYC).", "Together these used 25 vCPU-minutes."]}}